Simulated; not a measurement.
{"formula": "Sr3Ce3NpN8", "space_group": "R-3m", "property": "magnetic ordering temperature, exchange couplings and magnons", "method": {"name": "r²SCAN fit to collinear orders' energies, with a classical Monte Carlo", "program": "The DFT code and UppASD 6.0.2", "known_error": "Our tests had too few crystals with such spins to give its error."}, "notes": ["These values belong to the calculated collinear order, which may well not be the real one, and another order would have others.", "The couplings are from the energies of collinear orders, with the relaxed crystal held. 6 runs were made, in cells of up to 30 atoms. The k-meshes have 32 to 36 points.", "The Curie–Weiss temperature is much rougher than an ordering temperature, and can have the wrong sign where couplings compete.", "With the same couplings, quantum spins S would have mean-field and Curie–Weiss temperatures (S + 1)/S times as large as these classical ones.", "The remaining notes are on the crystal's structure and ground state.", "A partly filled 5f shell has several states in r²SCAN, and a calculation can end in one that is up to 0.1 eV per atom above the lowest, with another gap and another ranking of the magnetic orders.", "The ground state's moments on neptunium are the spins alone, without the orbital moments that spin–orbit coupling brings. The real moments on neptunium, and their order, may be quite different, or they may vanish.", "r²SCAN puts the filled 5f levels of neptunium too high and the empty ones too low, so the real gap may be much wider than r²SCAN's.", "With spin–orbit coupling a gap in r²SCAN is usually too narrow, so it needn't be nearer the real one than the gap without.", "r²SCAN can choose the wrong magnetic order, or give one to a crystal that really has none."], "caution": "Some of these results are doubtful; see the notes after them.", "structure": {"cell": {"a": 7.157, "c": 17.935}, "sites": [["Sr", "9d", 0.5, 0, 0.5], ["Ce", "9e", 0.5, 0, 0], ["Np", "3a", 0, 0, 0], ["N", "6c", 0, 0, 0.2642], ["N", "18h", 0.151, 0.849, 0.0615]], "relaxed_in": "r²SCAN", "starting_structure": "a calculated one from the Alexandria database"}, "values": {"neel_temperature_K": null}, "ground_state": {"method": "r²SCAN", "program": "dft", "energy_above_hull_meV_per_atom": 7, "magnetic_order": "antiferromagnetic"}, "notes_on_the_results": {"notes": ["Because of the f moments of Np, none of the figures below is given as a value.", "They are fitted to E = −Σ J e·e over pairs of unit vectors, so a positive J favours parallel spins. There are 2 couplings, out to 7.3 Å, which take in those of longer bonds. The fit misses the energies by 0.01 meV per spin, where those energies span 2.0 meV per spin. The spins are Np 1.0 μB, by the orders' net moments. Spin–orbit coupling is left out, and the functional describes the f moments of Np badly, so what follows may be far from the truth.", "The chief couplings in meV, each with the first atom's number of such neighbours and how their spins lie: Np–Np −0.34 (6 at 7.16 Å, 67% opposed), −0.16 (6 at 7.27 Å, 67% opposed).", "All of one atom's couplings add up to: Np +0.99 meV. In such a sum each counts as positive where it favours this order. In the model, parallel spins lie 2.0 meV per spin above this order, with the structure held.", "Cooled in UppASD, the model ends in a spiral or canted state, 0.05 meV per spin below this order. That gain is 8.8% of the cooled state's energy. In that state the Np–Np pairs at 7.16 Å that are parallel in this order have a mean cosine of −0.87, and the Np–Np pairs at 7.16 Å that are opposed in this order have a mean cosine of −0.26.", "In a classical Monte Carlo (UppASD) the cooled state orders at 1.4 K, against 4.2 K in mean field. That state isn't the collinear order that was calculated. In one direction its order has next to no stiffness, since its layers or chains are hardly coupled or since couplings cancel, and a lone layer or chain of such spins never quite orders. So the Monte Carlo's figure is only an estimate: the temperature at which the order spreads across the finite sample that was simulated, or across one of its layers. Whether and where the real crystal orders would depend on its anisotropy and on quantum fluctuations, which are left out. The Curie–Weiss temperature is −11 K for these classical spins.", "The remaining notes are on the crystal's structure and ground state.", "The spins lie 7.2 Å or more apart and hardly couple, so they would be paramagnetic at all but the lowest temperatures."]}, "run_times": {"this_property": ["r²SCAN single point, 6 runs (30 atoms, spin-polarised): from 23 s to 82 s (both of those: 32 k-points) on 16 vCPUs, summing to 4.1 min.", "UppASD, classical Heisenberg Monte Carlo temperature scan with the model's ground state (2 spins and 12 couplings per cell, supercells of some thousands of spins): 27 s on 16 vCPUs (AMD EPYC).", "Together these used 73 vCPU-minutes."]}}